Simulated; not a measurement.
{"capacitor": "A film of polar (Pca2₁) Hf₀.₅Zr₀.₅O₂ (001), 8 cation planes thick, at the polar bulk's lattice, between Mo(110) electrodes, with Y in place of all the outermost cations and 1/2 O removed for each outermost cation at the top face", "model": "It's a periodic stack at 0 K, which starts as one domain with abrupt, coherent interfaces, though the search may move their outermost anions. One slab of the electrode joins the film's top to the next image's bottom, which shorts the capacitor. The cell's area is 79.2 Å², each plane has 6 of the film's cations, and the electrodes are strained onto it. The alloy is one ordered arrangement, with the same composition in every layer, so its gap can differ from a random alloy's. Unless a change is named, the film starts stoichiometric, with each face ending in half of a plane of O, one for each outermost cation. Polarisation is counted from the cubic fluorite's, with every O kept between its two planes of cations.", "method": "Plane-wave PAW DFT in VASP 6.6.1 at 520 eV, with 2 irreducible k-points, Gaussian smearing of 0.15 eV and no spin. For each face the learned potential PET-MAD proposed structures, from a basin-hopping search of the registry and the outermost atoms' places, at one orientation of the electrode. Where it found several low ones, they were ranked by three DFT steps each, in a film of 6 cation planes whose middle was held as in the bulk. The whole stack's atoms and its third cell vector were then relaxed in r²SCAN+rVV10, with PET-MAD proposing the steps. Every other method is a single point on that structure. A barrier is the distance from the Fermi level to the film's band edge, extrapolated to its outermost cations along the straight line of the electrostatic potential at its middle's atoms, whose slope is the field. In a polar (001) fluorite that line is fitted with a tail from each face, which falls to 31% a plane, so its field is the one that the middle would have without the faces' distortions. r²SCAN+rVV10's edges are those of a crystal that repeats the film's middle, on a Γ-centred mesh and without spin–orbit coupling. Each other method's edges are those, moved by its difference from r²SCAN+rVV10 in the bulk. r²SCAN+rVV10, PBEsol, LDA and RPBE, whose gaps are too small, are each self-consistent in the whole stack, as is TASK, whose gap is wider. The values with HSE06's edges keep r²SCAN+rVV10's potential and Fermi level in the stack. The polarisation is the Berry phase of the crystal that repeats the middle, and the displacement field adds the electrons' response to the film's field, by PBEsol's optical permittivity. A layer's offset is null where it lacks a fifth or more of the bulk's anions. A contact is a pair within 1.2 times the sum of its covalent radii, and isn't a bond where anions lie between two metals.", "known_errors": "These ideal interfaces miss our marks against measured ones, which are rough, oxidised and full of defects. Our 52 barriers with HSE06's edges are a mean of 0.6 eV (28%) off, counting three that we couldn't calculate as wholly wrong, and their changes between electrodes 0.47 eV (94%), with 71% of signs right. In GaN the Fermi level always came out too near the valence band, by up to 1.2 eV. In our own tests, HSE06 in the whole stack differed from its edges alone by a mean of 0.15 eV, and by up to 0.7 (25%). An electrode twice as thick moved two stacks' barriers by up to 0.07 eV (3%), and Quantum ESPRESSO matched VASP's PBEsol barriers to a mean of 0.01 eV (under 1%). The barriers' changes on switching also miss our mark. Eight are a mean of 0.7 eV (130%) from measured ones, which is worse than guessing no change. SrRuO₃'s screening length on BaTiO₃ is 2.1 and 3.4 times two measured ones. An electrode twice as thick moved two stacks' changes by 0.05 eV (14 and 10%). The four built-in voltages that we checked against measurements were a mean of 1.3 V (about 190%) off, and two had the wrong sign. These energies have no measured values to be checked against. Faces of nearly the same energy can have very different barriers, and the search can miss a lower one. Between HfO₂, Hf₀.₅Zr₀.₅O₂ and ZrO₂ on one electrode, beyond the usual shift between those films, 30% of the barriers differed by over 0.25 eV (14% of their mean), and the worst by 2.5 eV, which can reverse the change on switching. So such a difference may come from the face that was found, and not from the film or electrode.", "numerical_checks": {"polarised_upwards": "The relaxation took 4 DFT points, and left a largest force of 0.057 eV/Å. With the faces' tails fitted, r²SCAN+rVV10's voltage across the film, as the top's barrier less the bottom's, is -0.60 V, where a plain line gives -0.62. A single point with spin ended with no moment over 0.05 µB. A finer k-mesh moves PBEsol's barriers by up to 0.011 eV (0.3% of its gap), and the voltage across the film from -0.526 to -0.535 V (by 2%).", "polarised_downwards": "The relaxation took 11 DFT points, and left a largest force of 0.027 eV/Å. With the faces' tails fitted, r²SCAN+rVV10's voltage across the film, as the top's barrier less the bottom's, is 1.62 V, where a plain line gives 1.71. A single point with spin ended with no moment over 0.05 µB. A finer k-mesh moves PBEsol's barriers by up to 0.011 eV (0.3% of its gap), and the voltage across the film from 1.485 to 1.464 V (by 1%)."}, "the_film's_bulk": {"lattice": "stress-free", "atoms_in_its_cell": 12, "that_cell's_r²SCAN+rVV10_edges_A": [5.245, 5.035, 5.057], "angles_deg": [90.0, 90.0, 90.0], "gaps_eV": {"r²SCAN+rVV10": 4.59, "PBEsol": 4.03, "LDA": 3.97, "RPBE": 4.14, "TASK": 5.33, "HSE06": 5.75}, "the_polar_phase's_r²SCAN+rVV10_polarisation_across_the_film_uC_per_cm2": 54.7, "its_PBEsol_optical_permittivity": 5.22}, "the_electrodes": {"crystal": "bcc Mo", "face": "Mo(110)", "r²SCAN+rVV10_bulk_a_b_c_A": [3.14, 3.14, 3.14], "principal_strains_to_fit_the_film_percent": [2.6, 0.7], "atomic_planes": 5, "atoms_in_its_first_plane": {"Mo": 11}}, "on_switching": {"about": "Each polarity has its own lowest interfaces, so these include any change in their bonding or registry, which a real electrode may not follow. The effective screening length is ε₀ times the barrier's change over the displacement field's, and is negative where that bonding outweighs the imperfect screening.", "the_bottom_electrode": {"electron_barrier_with_the_polarisation_pointing_away_less_towards_it_eV": {"r²SCAN+rVV10": 0.07, "PBEsol": 0.07, "LDA": 0.08, "RPBE": 0.07, "the_methods_agree_in_sign": "yes", "PBEsol_on_a_finer_k-mesh": 0.07}, "r²SCAN+rVV10_effective_screening_length_A": 0.007}, "the_top_electrode": {"electron_barrier_with_the_polarisation_pointing_away_less_towards_it_eV": {"r²SCAN+rVV10": 2.15, "PBEsol": 1.94, "LDA": 1.94, "RPBE": 1.99, "the_methods_agree_in_sign": "yes", "PBEsol_on_a_finer_k-mesh": 1.93}, "r²SCAN+rVV10_effective_screening_length_A": 0.241}, "built-in_voltage_as_the_top's_electron_barrier_less_the_bottom's_interpolated_to_no_displacement_field_V": {"r²SCAN+rVV10": 0.72, "PBEsol": 0.67, "LDA": 0.65, "RPBE": 0.69, "the_methods_agree_in_sign": "yes"}, "mean_of_the_two_electron_barriers_upwards_less_downwards_eV": {"r²SCAN+rVV10": -1.04, "PBEsol": -0.94, "LDA": -0.93, "RPBE": -0.96, "the_methods_agree_in_sign": "yes"}, "energy_polarised_upwards_less_downwards_J_per_m2": {"r²SCAN+rVV10": -0.7, "PBEsol": -0.69, "LDA": -0.77, "RPBE": -0.47, "the_methods_agree_in_sign": "yes", "PBEsol_on_a_finer_k-mesh": -0.69}, "r²SCAN+rVV10_voltage_on_the_top_electrode_that_would_make_both_equally_stable_to_first_order_V": 0.88}, "what_the_change_does": {"about": "These are against the same capacitor with no change. The changed face was searched afresh, so they include any change in its reconstruction or registry, which can outweigh a small change's own effect.", "without_the_change": "It stays polar, with 98% of the bulk's polarisation across its middle.", "polarised_upwards": {"outcome": "It stays polar, with 89% of the bulk's polarisation across its middle.", "shift_of_the_top's_electron_barrier_eV": {"r²SCAN+rVV10": -0.63, "PBEsol": -0.54, "LDA": -0.56, "RPBE": -0.56, "TASK": -0.74, "the_methods_agree_in_sign": "yes"}}, "polarised_downwards": {"outcome": "It stays polar, with 67% of the bulk's polarisation across its middle.", "shift_of_the_top's_electron_barrier_eV": {"r²SCAN+rVV10": 1.45, "PBEsol": 1.33, "LDA": 1.31, "RPBE": 1.37, "the_methods_agree_in_sign": "yes"}}}, "polarised_upwards": {"outcome": "It stays polar, with 89% of the bulk's polarisation across its middle.", "between_the_outermost_cation_planes_A": 17.59, "barriers_at_the_bottom_and_top_eV": {"HSE06's edges on r²SCAN+rVV10's line-up": {"for_electrons": [1.89, 1.29], "for_holes": [3.85, 4.45]}, "r²SCAN+rVV10": {"for_electrons": [1.47, 0.87], "for_holes": [3.11, 3.71]}, "PBEsol": {"for_electrons": [1.24, 0.72], "for_holes": [2.77, 3.3]}, "LDA": {"for_electrons": [1.19, 0.65], "for_holes": [2.77, 3.31]}, "RPBE": {"for_electrons": [1.3, 0.77], "for_holes": [2.83, 3.36]}, "TASK": {"for_electrons": [1.76, 1.06], "for_holes": [3.55, 4.25]}, "PBEsol_on_a_finer_k-mesh": {"for_electrons": [1.25, 0.72], "for_holes": [2.76, 3.29]}}, "upward_field_in_the_film_MV_per_cm": {"r²SCAN+rVV10": -3.4, "PBEsol": -3.0, "LDA": -3.1, "RPBE": -3.0, "TASK": -4.0}, "r²SCAN+rVV10_in_the_middle": {"upward_polarisation_of_its_structure_at_no_field_uC_per_cm2": 48.6, "upward_displacement_field_uC_per_cm2": 47.0, "strain_across_the_film_percent": 0.2}, "r²SCAN+rVV10_cation_planes_from_the_bottom": {"height_A": [0.0, 2.5, 5.04, 7.58, 10.11, 12.65, 15.21, 17.59], "cations'_offset_above_their_layer's_anions_A": [null, 0.25, 0.26, 0.26, 0.26, 0.26, 0.24, null], "that_offset_in_the_bulk_A": [0.29, 0.29, 0.29, 0.29, 0.29, 0.29, 0.29, 0.29], "states_at_the_Fermi_level_per_eV_and_cation": [0.1, 0.0063, 0.00036, 3.8e-05, 9.2e-05, 0.001, 0.012, 0.17], "nearest_phase_of_each_pair_of_neighbouring_layers": ["polar upwards", "polar upwards", "polar upwards", "polar upwards", "polar upwards", "polar upwards", "polar upwards, but distorted"], "cations'_mean_Bader_charge_e": [2.43, 2.67, 2.67, 2.67, 2.67, 2.67, 2.65, 2.01]}, "r²SCAN+rVV10_interfaces": {"bottom": {"outermost_cations_to_the_electrode's_first_plane_A": 2.77, "that_plane's_buckling_A": 0.28, "outermost_non-metals'_heights_beyond_those_cations_A": {"O": [1.11, 1.16, 1.19, 1.32, 1.33, 1.45]}, "contacts_from_the_film_to_the_electrode": [{"pair": "O–Mo", "per_nm2": 18.9, "shortest_and_mean_A": [2.08, 2.19]}, {"pair": "Zr–Mo", "per_nm2": 13.9, "shortest_and_mean_A": [2.93, 3.39]}, {"pair": "Hf–Mo", "per_nm2": 13.9, "shortest_and_mean_A": [2.93, 3.45]}], "Bader_charge_of_the_electrode's_nearer_half_e_per_nm2": 2.97, "outermost_non-metals'_mean_Bader_charges_e": {"O": -1.25}, "search": "PET-MAD relaxed 192 structures, and DFT tried 4. In J/m² over the chosen one they had 0.00, 0.04, 0.14, 0.15 in r²SCAN+rVV10, roughly, and 0.00, 0.05, 0.10, 0.11 on PET-MAD."}, "top": {"outermost_cations_to_the_electrode's_first_plane_A": 2.76, "that_plane's_buckling_A": 0.21, "outermost_non-metals'_heights_beyond_those_cations_A": {"O": [1.24, 1.33, 1.39]}, "contacts_from_the_film_to_the_electrode": [{"pair": "O–Mo", "per_nm2": 11.4, "shortest_and_mean_A": [2.14, 2.2]}, {"pair": "Y–Mo", "per_nm2": 31.6, "shortest_and_mean_A": [2.93, 3.48]}], "the_film_is_reconstructed_here": "Its atoms under the outermost cations lie up to 0.6 Å from the bulk's sites.", "Bader_charge_of_the_electrode's_nearer_half_e_per_nm2": -1.21, "outermost_non-metals'_mean_Bader_charges_e": {"O": -1.3}, "search": "PET-MAD relaxed 192 structures, and DFT tried 4. In J/m² over the chosen one they had 0.00, 0.04, 0.06, 0.03 in r²SCAN+rVV10, roughly, and 0.00, 0.04, 0.05, 0.06 on PET-MAD."}}, "r²SCAN+rVV10_structure": {"formula": "O93Hf21Zr21Y6Mo55", "cell_A": [[5.245, 0.0, 0.0], [0.005, 15.105, 0.0], [0.605, -7.343, 31.792]], "only_these_atoms_are_printed": "those from 0.7 Å inside the outermost cations' planes to 3.7 Å outside", "atoms_x_y_z_A": "Mo 3.42 13.16 -2.93; Mo 0.68 14.67 -2.92; Mo 2.12 6.33 -2.88; Mo 4.93 5.01 -2.83; Mo 3.90 10.60 -2.82; Mo 2.45 3.51 -2.72; Mo 0.98 11.87 -2.70; Mo 1.54 9.32 -2.69; Mo 3.00 0.80 -2.68; Mo 5.20 2.11 -2.67; Mo 4.39 7.65 -2.64; O 1.35 4.96 -1.45; O 3.40 9.18 -1.33; O 4.15 3.70 -1.32; O 0.72 13.45 -1.19; O 3.31 14.32 -1.16; O 0.64 8.33 -1.11; Hf 5.07 14.99 -0.05; Zr 2.44 12.70 -0.04; Zr 2.46 7.65 -0.03; Hf 5.09 10.00 -0.01; Zr 2.60 2.53 0.03; Hf 5.14 5.00 0.10; O 0.82 1.57 0.65; Y 5.00 7.48 17.57; Y 5.02 12.48 17.57; Y 2.37 10.11 17.57; Y 2.42 5.18 17.60; Y 5.08 2.46 17.62; Y 2.40 0.10 17.62; O 3.10 7.20 18.83; O 0.62 5.86 18.92; O 1.32 11.52 18.98; Mo 5.07 0.34 20.26; Mo 4.06 5.77 20.27; Mo 1.98 1.87 20.29; Mo 1.35 7.31 20.30; Mo 3.09 11.53 20.33; Mo 3.65 8.72 20.34; Mo 0.67 10.00 20.34; Mo 1.44 4.45 20.36; Mo 0.34 12.82 20.42; Mo 4.25 3.13 20.42; Mo 2.81 14.21 20.47"}}, "polarised_downwards": {"outcome": "It stays polar, with 67% of the bulk's polarisation across its middle.", "between_the_outermost_cation_planes_A": 17.71, "barriers_at_the_bottom_and_top_eV": {"HSE06's edges on r²SCAN+rVV10's line-up": {"for_electrons": [1.82, 3.44], "for_holes": [3.91, 2.3]}, "r²SCAN+rVV10": {"for_electrons": [1.4, 3.02], "for_holes": [3.18, 1.56]}, "PBEsol": {"for_electrons": [1.17, 2.66], "for_holes": [2.84, 1.35]}, "LDA": {"for_electrons": [1.11, 2.58], "for_holes": [2.85, 1.38]}, "RPBE": {"for_electrons": [1.24, 2.76], "for_holes": [2.89, 1.37]}, "PBEsol_on_a_finer_k-mesh": {"for_electrons": [1.18, 2.65], "for_holes": [2.83, 1.37]}}, "upward_field_in_the_film_MV_per_cm": {"r²SCAN+rVV10": 9.1, "PBEsol": 8.4, "LDA": 8.3, "RPBE": 8.6}, "r²SCAN+rVV10_in_the_middle": {"upward_polarisation_of_its_structure_at_no_field_uC_per_cm2": -36.5, "upward_displacement_field_uC_per_cm2": -32.3, "strain_across_the_film_percent": 0.5}, "r²SCAN+rVV10_cation_planes_from_the_bottom": {"height_A": [0.0, 2.52, 5.05, 7.59, 10.13, 12.67, 15.2, 17.71], "cations'_offset_above_their_layer's_anions_A": [null, -0.19, -0.2, -0.21, -0.21, -0.21, -0.23, null], "that_offset_in_the_bulk_A": [-0.29, -0.29, -0.29, -0.29, -0.29, -0.29, -0.29, -0.29], "states_at_the_Fermi_level_per_eV_and_cation": [0.18, 0.0085, 0.00059, 4.4e-05, 1.6e-05, 0.00017, 0.0025, 0.081], "cations'_mean_Bader_charge_e": [2.33, 2.66, 2.67, 2.67, 2.67, 2.67, 2.66, 2.09]}, "r²SCAN+rVV10_interfaces": {"bottom": {"outermost_cations_to_the_electrode's_first_plane_A": 2.64, "that_plane's_buckling_A": 0.31, "outermost_non-metals'_heights_beyond_those_cations_A": {"O": [0.35, 0.4, 0.57, 0.93, 1.0, 1.08]}, "contacts_from_the_film_to_the_electrode": [{"pair": "O–Mo", "per_nm2": 11.4, "shortest_and_mean_A": [2.1, 2.17]}, {"pair": "Hf–Mo", "per_nm2": 12.6, "shortest_and_mean_A": [2.81, 3.28]}, {"pair": "Zr–Mo", "per_nm2": 13.9, "shortest_and_mean_A": [2.83, 3.23]}], "the_film_is_reconstructed_here": "Its atoms under the outermost cations lie up to 1.4 Å from the bulk's sites.", "Bader_charge_of_the_electrode's_nearer_half_e_per_nm2": 0.72, "outermost_non-metals'_mean_Bader_charges_e": {"O": -1.26}, "search": "PET-MAD relaxed 192 structures, and DFT tried 4. In J/m² over the chosen one they had 0.17, 0.00, 0.04, 0.03 in r²SCAN+rVV10, roughly, and -0.03, 0.00, 0.01, 0.01 on PET-MAD."}, "top": {"outermost_cations_to_the_electrode's_first_plane_A": 3.07, "that_plane's_buckling_A": 0.17, "outermost_non-metals'_heights_beyond_those_cations_A": {"O": [1.71, 1.72, 1.78]}, "contacts_from_the_film_to_the_electrode": [{"pair": "O–Mo", "per_nm2": 11.4, "shortest_and_mean_A": [2.07, 2.15]}, {"pair": "Y–Mo", "per_nm2": 26.5, "shortest_and_mean_A": [3.11, 3.65]}], "Bader_charge_of_the_electrode's_nearer_half_e_per_nm2": 0.77, "outermost_non-metals'_mean_Bader_charges_e": {"O": -1.21}, "search": "PET-MAD relaxed 192 structures, and DFT tried 4. In J/m² over the chosen one they had 0.00, 0.00, 0.02, 0.05 in r²SCAN+rVV10, roughly, and 0.00, 0.00, 0.02, 0.05 on PET-MAD."}}, "r²SCAN+rVV10_structure": {"formula": "O93Y6Hf21Zr21Mo55", "cell_A": [[5.245, 0.0, 0.0], [0.005, 15.105, 0.0], [-1.914, 6.543, 32.08]], "only_these_atoms_are_printed": "those from 0.7 Å inside the outermost cations' planes to 3.7 Å outside", "atoms_x_y_z_A": "Mo 2.78 0.79 -2.77; Mo 5.17 2.17 -2.73; Mo 1.24 9.04 -2.68; Mo 1.57 6.32 -2.68; Mo 2.20 3.52 -2.67; Mo 0.89 11.80 -2.65; Mo 3.94 7.66 -2.64; Mo 3.81 10.43 -2.62; Mo 4.56 5.05 -2.59; Mo 0.51 14.54 -2.50; Mo 3.20 13.08 -2.45; O 3.92 1.31 -1.08; O 3.66 3.89 -1.00; O 3.81 9.01 -0.93; O 1.17 9.10 -0.57; O 0.60 14.56 -0.40; O 3.22 13.44 -0.35; Zr 2.43 5.32 -0.16; Zr 2.48 10.50 -0.13; Hf 5.16 7.65 -0.11; Hf 5.11 12.73 -0.01; Zr 2.48 0.18 0.12; Hf 4.89 2.65 0.28; O 4.61 13.34 17.05; O 1.99 14.32 17.09; Y 0.20 10.12 17.67; Y 2.73 12.48 17.70; Y 0.12 0.04 17.72; Y 2.71 7.51 17.72; Y 2.75 2.46 17.72; Y 0.16 5.14 17.74; O 1.12 11.50 19.43; O 1.85 5.98 19.43; O 1.49 8.75 19.50; Mo 5.13 12.82 20.67; Mo 0.68 7.29 20.72; Mo 3.60 6.02 20.75; Mo 0.33 10.05 20.77; Mo 2.36 14.35 20.78; Mo 2.77 11.62 20.80; Mo 3.18 8.88 20.80; Mo 1.25 4.54 20.82; Mo 4.16 3.23 20.84; Mo 1.78 1.88 20.84; Mo 4.65 0.47 20.84"}}, "run_times": ["r²SCAN+rVV10 relaxation of the film's bulk crystal in VASP (12 atoms): 974 s on 32 vCPUs (AMD EPYC).", "r²SCAN+rVV10, PBEsol, LDA, RPBE, TASK band edges of the film's bulk crystal in VASP (12 atoms): 110 s on 32 vCPUs (AMD EPYC).", "HSE06 band edges of the film's bulk crystal in VASP (12 atoms): 2,856 s on 32 vCPUs (AMD EPYC).", "r²SCAN+rVV10 Berry phases and PBEsol optical permittivity of the film's bulk crystal in VASP (12 atoms): 1,084 s on 32 vCPUs (AMD EPYC).", "r²SCAN+rVV10 relaxation of an electrode's bulk crystal in VASP (2 atoms): 164 s on 16 vCPUs (AMD EPYC).", "search for an interface's structure with the learned potential PET-MAD, 4 runs (124 to 127 atoms): 499 to 1,125 s each on 32 vCPUs (AMD EPYC, Intel Xeon).", "first relaxation of a capacitor with the learned potential PET-MAD, 18 runs (160 to 199 atoms): 14 to 30 s each on 8 vCPUs (AMD EPYC, Intel Xeon).", "r²SCAN+rVV10 relaxation of a capacitor in VASP, with steps from PET-MAD, 19 runs (160 to 199 atoms): 1,411 to 5,478 s each on 32 vCPUs (AMD EPYC, Intel Xeon).", "r²SCAN+rVV10 single point of a capacitor in VASP, with Bader charges by critic2, 3 runs (196 to 199 atoms): 1,685 to 2,092 s each on 32 vCPUs (AMD EPYC, Intel Xeon).", "PBEsol, LDA, RPBE single points of a capacitor in VASP, 3 runs (196 to 199 atoms): 1,372 to 2,089 s each on 32 vCPUs (AMD EPYC, Intel Xeon).", "PBEsol single point of a capacitor in VASP, 3 runs (196 to 199 atoms): 1,119 to 1,657 s each on 32 vCPUs (AMD EPYC, Intel Xeon).", "r²SCAN+rVV10 single point of a capacitor with spin in VASP, 3 runs (196 to 199 atoms): 2,431 to 4,545 s each on 32 vCPUs (AMD EPYC, Intel Xeon).", "TASK single point of a capacitor in VASP, 2 runs (196 to 199 atoms): 1,194 to 3,344 s each on 32 vCPUs (AMD EPYC, Intel Xeon).", "r²SCAN+rVV10 band edges and Berry phase of a crystal that repeats the film's middle in VASP, 3 runs (12 atoms): 79 to 133 s each on 32 vCPUs (AMD EPYC).", "single points of a capacitor in VASP, with no result: 2,062 s on 32 vCPUs (Intel Xeon)."]}